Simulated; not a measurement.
{"formula": "Sr2PaP3", "space_group": "C2/m", "property": "relaxed structure and formation energy", "method": {"name": "r²SCAN+rVV10", "program": "dft", "known_error": "On compounds of Pa to Cm in our tests, with or without rVV10, it missed over 50 measured formation enthalpies by 0.07 to 0.08 eV per atom and 147 volumes by 2.2% on average. Its competing phases and elements may have used any of our builds. Put on one zero, their energies agreed within 0.13 meV per atom in nine of ten, but about one magnetic run in fifty ended in another state."}, "notes": ["A learned potential took the relaxation's first steps, and DFT finished it. No distortion of lower symmetry was looked for, except any that an order of spins or orbitals brings, so the crystal may be unstable against one.", "The values with spin–orbit coupling rest on a further run, with no atom moved. All the others leave it out. With Pa to Cm we haven't tested the coupling's effect on the formation energy against measurement, and it can differ much between functionals and between programs.", "The hull is built from a list of measured and predicted phases of these elements, in the same method. Most of those were relaxed by a learned potential and then loosely by DFT, which in a few left the potential's cell as it was.", "In our tests the cohesive energies of Th to Cm missed by up to 1 eV per atom.", "A label such as Sr1 counts that element's sites, in the structure's order.", "Our list of phases has no other structure of this formula, so none was compared.", "Few compounds of Pa have been made, so a missing competing phase is likelier than usual.", "Protactinium has no stable isotope, so this crystal is radioactive.", "The gap in r²SCAN+rVV10 is typically 20 to 30% too narrow, by our tests."], "structure": {"cell": {"a": 7.295, "b": 12.633, "c": 7.352, "beta": 109.41}, "sites": [["Sr", "2a", 0, 0, 0], ["Sr", "2d", 0, 0.5, 0.5], ["Sr", "4g", 0, 0.3387, 0], ["Pa", "4h", 0, 0.1677, 0.5], ["P", "4i", 0.2136, 0, 0.7194], ["P", "8j", 0.2461, 0.1802, 0.2807]], "relaxed_in": "r²SCAN+rVV10", "before_relaxation": {"source": "a calculated one from the Alexandria database", "space_group": "C2/m", "cell": {"a": 7.329, "b": 12.696, "c": 7.38, "beta": 109.46}, "sites": [["Sr", "2a", 0, 0, 0], ["Sr", "2d", 0, 0.5, 0.5], ["Sr", "4g", 0, 0.3383, 0], ["Pa", "4h", 0, 0.1676, 0.5], ["P", "4i", 0.2125, 0, 0.7184], ["P", "8j", 0.2461, 0.1806, 0.2822]]}}, "values": {"formation_energy_eV_per_atom": -1.445, "energy_above_hull_meV_per_atom": 0, "cohesive_energy_eV_per_atom": 5.01, "band_gap_eV": 1.22, "gap_is_direct": false, "least_direct_gap_eV": 1.31, "density_g_per_cm3": 5.19, "volume_Å3_per_atom": 26.63, "magnetic_order": "none", "formation_energy_with_spin_orbit_eV_per_atom": -1.457, "band_gap_with_spin_orbit_eV": 1.2, "least_direct_gap_with_spin_orbit_eV": 1.28, "dimensions_of_bonding": 3, "is_polar": false, "nearest_neighbours_Å": {"Pa–P": 2.78, "Sr–P": 2.97}, "neighbours": {"Sr1": "6 P (2 at 2.97 and 4 at 3.19 Å) [SrP₆ octahedron, angles 82 to 98°]", "Sr2": "6 P (2 at 3.03 and 4 at 3.04 Å) [SrP₆ octahedron, angles 83 to 97°]", "Sr3": "6 P (2 at 3.00, 2 at 3.15 and 2 at 3.21 Å) [SrP₆ octahedron, angles 81 to 99°]", "Pa": "6 P (2 at 2.78, 2 at 2.79 and 2 at 2.80 Å) [PaP₆ octahedron, angles 82 to 93°]", "P1": "2 Pa at 2.80 Å and 4 Sr (1 at 2.97, 1 at 3.03 and 2 at 3.15 Å)", "P2": "2 Pa at 2.78 and 2.79 Å and 4 Sr at 3.00 to 3.21 Å"}, "lowest_mixture_of_other_formulas": [{"formula": "SrP", "space_group": "P-62m", "share_of_atoms": 0.667, "formation_energy_eV_per_atom": -1.258, "structure_is_from": "the Materials Project"}, {"formula": "PaP", "space_group": "Fm-3m", "share_of_atoms": 0.333, "formation_energy_eV_per_atom": -1.448, "structure_is_by_analogy": true}], "energy_above_that_mixture_meV_per_atom": -123}, "notes_on_the_results": {"notes": ["Through their 6 P, Sr1 and Sr3 each share edges with 8 Sr and 4 Pa, and corners with 2 Sr (Sr–P–Sr 169 to 170°) and 4 Pa. Through its 6 P, Sr2 shares edges with 6 Sr and 6 Pa, and corners with 6 Sr (Sr–P–Sr 169 to 170°). Through its 6 P, Pa shares edges with 9 Sr and 3 Pa, and corners with 6 Sr.", "The formation energy is relative to fcc Sr (ferromagnetic in r²SCAN+rVV10, unlike the real metal; the moments lower that metal by about 8 meV per Sr atom), tetragonal Pa and black P (measured enthalpies usually start from red P or else from white P, which lies higher).", "The relaxed crystal is itself among the listed phases, one from Alexandria.", "No moments survive from a start with parallel spins.", "The band gap is indirect, from Γ to the zone-boundary point k = (0, 1, 0). The least direct gap lies at the zone-boundary point k = (0, 1, 0). Here k is in the reciprocal axes of the conventional cell."]}, "run_times": {"relaxation_and_ground_state": ["The learned potential PET-MAD, first guess at the structure, which DFT may not use (12 atoms): 10 s on 4 vCPUs (AMD EPYC).", "r²SCAN+rVV10 single point, 2 runs (12 atoms): 19 s (3×3×3 k-mesh) and 21 s (32 k-points, spin-polarised) on 4 vCPUs (Intel Xeon).", "r²SCAN+rVV10 single point (12 atoms, 5×5×5 k-mesh): 12 s on 16 vCPUs (Intel Xeon).", "r²SCAN+rVV10 relaxation (12 atoms, 32 k-points, 5 steps): 12 s on 16 vCPUs (Intel Xeon).", "r²SCAN+rVV10 single point with band energies, 2 runs (12 atoms, 32 k-points): 9 s (bands at 79 k-points) and 17 s (bands at 41 k-points) on 16 vCPUs (Intel Xeon).", "r²SCAN+rVV10+SOC single point with band energies (12 atoms, 3×3×3 k-mesh, bands at 10 k-points): 13 s on 16 vCPUs (Intel Xeon).", "Together these used 20 vCPU-minutes."]}}